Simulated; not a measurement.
{"formula": "Sc4MgIn5", "space_group": "P4/mmm", "property": "relaxed structure and formation energy", "method": {"name": "r²SCAN", "program": "dft", "known_error": "On alloys and other crystals with few anions or none in our tests, it missed measured formation enthalpies by 0.05 eV per atom and volumes by 1.5% on average. Its competing phases and elements may have used any of our builds. Put on one zero, their energies agreed within 0.13 meV per atom in nine of ten, but about one magnetic run in fifty ended in another state."}, "notes": ["The hull is built from a list of measured and predicted phases of these elements, in the same method. Most of those were relaxed by a learned potential and then loosely by DFT, which in a few left the potential's cell as it was.", "In our tests the cohesive energies of 22 transition metals missed by 0.4 eV per atom on average, and a compound carries its elements' errors in proportion.", "The states at the Fermi level are averaged over about 0.1 eV.", "A label such as Sc1 counts that element's sites, in the structure's order.", "The formation energy is relative to hcp Sc (ferromagnetic in r²SCAN, unlike the real metal; the moments lower that metal by about 40 meV per Sc atom), hcp Mg and tetragonal In.", "Our list of phases has no other structure of this formula, so none was compared.", "r²SCAN can give a metal moments that are too large, or that the real one lacks, and can choose the wrong order."], "caution": "Some of these results are doubtful; see the notes after them.", "structure": {"cell": {"a": 3.199, "c": 21.822}, "sites": [["Sc", "2g", 0, 0, 0.2008], ["Sc", "2g", 0, 0, 0.4004], ["Mg", "1a", 0, 0, 0], ["In", "1d", 0.5, 0.5, 0.5], ["In", "2h", 0.5, 0.5, 0.1003], ["In", "2h", 0.5, 0.5, 0.3004]], "relaxed_in": "r²SCAN", "before_relaxation": {"source": "a calculated one from the Alexandria database", "space_group": "P4/mmm", "cell": {"a": 3.389, "c": 19.655}, "sites": [["Sc", "2g", 0, 0, 0.1969], ["Sc", "2g", 0, 0, 0.3996], ["Mg", "1a", 0, 0, 0], ["In", "1d", 0.5, 0.5, 0.5], ["In", "2h", 0.5, 0.5, 0.0965], ["In", "2h", 0.5, 0.5, 0.2979]]}}, "values": {"formation_energy_eV_per_atom": -0.458, "energy_above_hull_meV_per_atom": 51, "cohesive_energy_eV_per_atom": 3.44, "band_gap_eV": 0.0, "states_at_fermi_level_per_eV_per_atom": 0.6, "unenhanced_sommerfeld_coefficient_mJ_per_K2_per_mol_of_atoms": 1.41, "density_g_per_cm3": 5.79, "volume_Å3_per_atom": 22.33, "magnetic_order": "antiferromagnetic", "kind_of_order_is_decided_in_this_method": false, "net_moment_μB_per_formula_unit": 0.0, "dimensions_of_bonding": 3, "is_polar": false, "nearest_neighbours_Å": {"Sc–In": 3.14, "Mg–In": 3.15}, "neighbours": {"Sc1": "8 In (4 at 3.14 and 4 at 3.15 Å) and 4 Sc at 3.20 Å [cuboctahedron]", "Sc2": "8 In at 3.14 Å and 4 Sc at 3.20 Å [cuboctahedron]", "Mg": "8 In at 3.15 Å and 4 Mg at 3.20 Å [cuboctahedron]", "In1": "8 Sc at 3.14 Å and 4 In at 3.20 Å [cuboctahedron]", "In2": "4 Mg at 3.15 Å, 4 Sc at 3.15 Å and 4 In at 3.20 Å [cuboctahedron]", "In3": "8 Sc at 3.14 Å and 4 In at 3.20 Å [cuboctahedron]"}, "lowest_mixture_of_other_formulas": [{"formula": "ScIn", "space_group": "P4/mmm", "share_of_atoms": 0.6, "formation_energy_eV_per_atom": -0.556, "structure_is_from": "the Materials Project"}, {"formula": "ScMgIn2", "space_group": "P4/mmm", "share_of_atoms": 0.4, "formation_energy_eV_per_atom": -0.439, "structure_is_from": "Alexandria"}], "energy_above_that_mixture_meV_per_atom": 51}, "notes_on_the_results": {"notes": ["DFT reaches this structure both by itself and after a learned potential has taken the relaxation's first steps. No distortion of lower symmetry was looked for, except any that an order of spins or orbitals brings, so the crystal may be unstable against one.", "The magnetic order is undecided, since the lowest states are too close to rank with confidence."]}, "run_times": {"relaxation_and_ground_state": ["The learned potential PET-MAD, first guess at the structure, which DFT may not use (10 atoms): 17 s on 4 vCPUs (AMD EPYC).", "r²SCAN single point, 22 runs: from 9 s (10 atoms, 144 k-points, light settings) to 27 s (10 atoms, 144 k-points, spin-polarised, light settings) on 4 vCPUs (AMD EPYC), summing to 6.5 min.", "r²SCAN single point, 23 runs (spin-polarised): from 8 s (20 atoms, 81 k-points, light settings) to 42 s (40 atoms, 64 k-points, light settings) on 16 vCPUs, summing to 5.6 min.", "r²SCAN relaxation, 10 runs (spin-polarised): from 13 s (10 atoms, 162 k-points, 2 steps) to 36 s (10 atoms, 484 k-points, 4 steps) on 16 vCPUs (AMD EPYC), summing to 3.9 min.", "r²SCAN relaxation (10 atoms, 64 k-points, spin-polarised, 5 steps): 25 s on 4 vCPUs (AMD EPYC).", "r²SCAN single point with band energies (10 atoms, 484 k-points, bands at 120 k-points, spin-polarised): 30 s on 16 vCPUs (AMD EPYC).", "Together these used 3.1 vCPU-hours."]}}